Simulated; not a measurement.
{"formula": "Mg2Ir5SiB2", "space_group": "P4/mbm", "property": "surface energy and work function", "of": {"face": "(2 1 0)", "terminations": ["MgIrSi (out of Mg2Ir3Si), with Mg at 0.78 Å beneath it as cut", "MgIr2 (out of Mg2Ir3Si), with Mg at 0.78 Å beneath it as cut"]}, "method": {"name": "r²SCAN on a slab", "program": "dft", "known_error": "In our r²SCAN tests, work functions were 0.2 eV too low on average and up to 0.7 (37 faces of 16 crystals), and five elements' mean surface energies within 21% of measurement; compounds' are untested."}, "notes": ["The surface stress is rough: in our test on one face of a metal, it went from 0.8 to 1.9 N/m with the mesh and the thickness.", "The cut isn't flat, but goes round some atoms.", "The cut breaks 23.2 Mg–Ir (2.73 to 2.93 Å), 13.2 Ir–Ir (2.80 to 2.92 Å), 13.2 Ir–Si (2.52 Å), 6.6 Mg–B (2.63 to 2.85 Å) and 3.3 Ir–B (2.20 Å) bonds per nm², for the two new faces together.", "The slab's two sides differ, so its energy and stress are their means, and any pair of numbers is in the order of the terminations.", "The slab is bare and stoichiometric. A learned potential (PET-OMat) chose its cut and starting positions, from which r²SCAN relaxed it, with its middle held. A reconstruction may have been missed, and no other thickness was tried.", "The values leave out spin–orbit coupling."], "caution": "Some of these results are doubtful; see the notes after them.", "structure": {"cell": {"a": 9.336, "c": 2.893}, "sites": [["Mg", "4g", 0.1749, 0.6749, 0], ["Ir", "2c", 0, 0.5, 0.5], ["Ir", "8j", 0.0723, 0.2092, 0.5], ["Si", "2a", 0, 0, 0], ["B", "4g", 0.3741, 0.8741, 0]], "relaxed_in": "r²SCAN", "starting_structure": "a measured one from the Crystallography Open Database", "slab": {"atoms": 60, "thickness_A": 12.5, "surface_cell": {"a": 2.89, "b": 20.88, "gamma": 90.0}}}, "values": {"mean_surface_energy_J_per_m2": 2.36, "work_function_eV": [4.58, 4.65], "mean_tensile_surface_stress_averaged_over_directions_N_per_m": 2.2, "outer_atoms_move_out_from_slab_middle_A": [{"Mg": 0.01, "Ir": -0.07, "Si": -0.31}, {"Ir": -0.1, "Mg": -0.1}]}, "ground_state": {"method": "r²SCAN", "program": "dft", "energy_above_hull_meV_per_atom": 0, "magnetic_order": "none"}, "notes_on_the_results": {"notes": ["The final run, on a finer mesh than the relaxation's, leaves forces of up to 0.13 eV/Å, so the moves are rough.", "Another cut of this face gives 2.34 J/m², as the mean of its two sides."]}, "run_times": {"this_property": ["The learned potential PET-OMat, first guess at the structure, which DFT may not use (20 atoms): 8 s on 4 vCPUs (AMD EPYC).", "The learned potential PET-OMat, screening and relaxations of candidate slabs, 3 runs (at most 112 atoms): from 61 s (1 face) to 2.5 min (9 faces) on 16 vCPUs, summing to 4.6 min.", "r²SCAN relaxation in a fixed cell, 3 runs (cell with vacuum): from 73 s (40 atoms, 52 k-points, 4 steps) to 3.4 min (60 atoms, 26 k-points, 11 steps) on 16 vCPUs (AMD EPYC), summing to 6.9 min.", "r²SCAN relaxation in a fixed cell (80 atoms, 21 k-points, cell with vacuum, 5 steps): 6 s on one H100 GPU.", "r²SCAN single point, 3 runs (cell with vacuum): from 82 s (40 atoms, 114 k-points) to 1.7 min (60 atoms, 57 k-points) on 16 vCPUs (AMD EPYC), summing to 4.6 min.", "r²SCAN single point, 3 runs: from 2.5 min (20 atoms, 912 k-points) to 9.0 min (40 atoms, 500 k-points) on 4 vCPUs, summing to 16 min.", "r²SCAN single point (20 atoms, 798 k-points): 67 s on 4 vCPUs (Intel Xeon 6975P-C).", "Together these used 5.5 vCPU-hours and 6 s of an H100.", "These runs were for 4 cuts of its faces together."]}}